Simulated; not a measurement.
{"material": "amorphous SiO₂/largely crystalline HfO₂ with an oxide layer of Tm", "family": "dipole layers between amorphous silica and largely crystalline hafnia", "design": {"dopant": "Tm", "codopant": null, "share": 50}, "added_cations_1e14_per_cm2": {"Tm": 7.26}, "method": "Learned potentials made this structure. NEP89 quenched the two films, and PET-MAD relaxed them, and then, with every mass set to 25 u, melted the middle of the stack at 5000 K, held it at 3200 K for 4.5 ps, cooled it to 1400 K in 9 ps and then to 100 K, and relaxed it. r²SCAN in our DFT code at 500 eV (PAW, Γ point, dipole correction) then relaxed it for up to 12 steps, towards 0.12 eV/Å. Atoms tagged 0 stayed where the potentials put them, and those tagged 2 moved as one body. The undoped stacks' and crystalline oxides' values were calculated beforehand in our DFT code, with the same PAW files. A threshold shift is the vacuum step of a blank, which is the same stack with a layer of HfO₂, less this stack's. The learned potential is poor for open 4f shells, so it melted Lu in place of Tm, and only the DFT relaxation tells the two apart. There Tm is trivalent, with its 4f electrons held in the core, so their levels are left out of the gap.", "check_against_measurements": "This method missed its check: for six elements, differences between mean shifts were 0.32 V off, where 0.25 was allowed and predicting no change gives 0.44. That supports a large change's direction, and not its size. The other quantities are unchecked. No measured shift was compared for Tm.", "limits": "There is no silicon channel, gate metal or fixed charge, and the layer was put at the interface by hand. The potentials have no explicit long-range electrostatics. PET-MAD's energies favour large dipoles more than r²SCAN's do, so it probably exaggerates differences between layers. The slab's free faces can set its gap. The melt's height is fixed by an assumed volume for each oxide, which the added thickness mostly repeats.", "note": "This is one small glass. Its step scatters from glass to glass by 0.6 to 1.2 V, depending on the layer, so only the mean of many is a prediction. A state's shares are as our DFT code divides it among the atoms, and another division would give other shares.", "caution": "Some of these results are doubtful; see the notes after them.", "zero_of_the_shifts": "The blank only adds HfO₂ to HfO₂, which should shift nothing, yet its vacuum step lies 0.26 ± 0.05 V from that of the stack with no layer, for an unknown cause. So the zero of these shifts is unsure by about that much, and those from the blank were mostly more negative than the measured ones.", "threshold_shift_of_all_cells_V": {"mean": -0.266, "standard_error": 0.083, "cells": 126, "mean_from_the_stack_with_no_layer": -0.01}, "r2SCAN": {"vacuum_step_hafnia_less_silica_eV": -1.646, "slab_gap_eV": 4.062, "highest_filled_state_shares": {"O": 0.94, "Si": 0.01, "Hf": 0.02, "Tm": 0.03}, "lowest_empty_state_shares": {"O": 0.39, "Si": 0.0, "Hf": 0.61, "Tm": 0.0}, "threshold_shift_V": 0.076, "largest_force_left_eV_per_angstrom": 0.106, "dopants": {"Tm": {"effective_coordination_number": 5.44, "oxygen_bond_angstrom": 2.229, "share_of_its_oxygens_on_Si": 0.3, "share_of_its_oxygens_on_Hf": 0.76}}, "Si_O_Si_bridges": 43, "oxygens_on_one_Si": 10, "O_O_bonds": 0}, "structure_from_the_learned_potentials": {"cell_angstrom": [10.5, 10.5, 29.0], "elements": "O Si Si O O Si Si O O Si O O O O O O Si Si O O O O O Si O O O O O Si O O Si Si Si O O O O O Si O Si O O Si O Si O O O O O O Si Si Si O Si O Si O O O O O Si Si Si O O O O O O O Hf O O Hf Hf O Hf O Hf O O Hf O O O Hf O O Hf O Hf O O Hf O O O O Hf O O O Hf Hf O O O Hf O Hf O Hf O O O Hf O Hf O Hf O O O Hf O O Hf O O Hf O Hf O O O Hf O O O O O O Tm O Tm O Tm Tm O Tm O O O O Tm Tm O Tm", "tags": "01110110100100100000110011110000010110001101001101000110001101001101100012212112121121211212222111121122221221122221211121122112121112212211212211111111111111111111", "positions_angstrom": [[3.617, 1.126, 7.29], [0.114, 2.776, 11.013], [5.827, 3.126, 11.678], [6.986, 2.153, 12.321], [2.63, 7.328, 5.464], [6.963, 5.98, 11.716], [3.012, 1.806, 11.329], [6.095, 4.151, 5.701], [6.29, 4.578, 12.276], [1.507, 3.139, 6.086], [9.418, 0.23, 5.918], [1.806, 8.364, 9.745], [2.141, 4.634, 5.847], [0.182, 6.115, 5.91], [6.09, 3.033, 10.096], [10.441, 2.784, 5.754], [6.279, 2.517, 5.891], [1.749, 6.162, 6.24], [7.219, 9.412, 6.769], [8.988, 1.961, 7.84], [3.983, 9.006, 13.563], [9.745, 2.55, 12.346], [2.459, 2.173, 5.19], [8.832, 9.543, 6.87], [10.298, 2.525, 15.775], [4.172, 8.543, 10.952], [1.685, 2.718, 11.522], [6.981, 8.825, 15.162], [9.32, 8.074, 6.474], [2.61, 7.685, 8.559], [4.846, 8.746, 6.23], [6.202, 2.205, 7.49], [6.778, 5.261, 6.691], [7.228, 0.688, 11.472], [9.443, 6.507, 6.846], [10.458, 1.509, 9.961], [4.289, 2.658, 11.943], [1.699, 2.822, 7.681], [9.465, 6.393, 8.477], [7.808, 2.2, 5.439], [0.775, 8.13, 10.955], [5.84, 6.618, 10.759], [3.26, 8.761, 6.007], [0.245, 6.606, 10.824], [5.09, 1.649, 5.174], [9.194, 1.832, 6.216], [3.085, 1.536, 9.744], [3.227, 9.199, 12.142], [9.324, 9.931, 8.369], [8.278, 5.711, 10.824], [3.969, 6.852, 8.873], [2.619, 8.9, 7.485], [6.53, 4.688, 8.191], [2.908, 0.324, 12.028], [10.358, 0.89, 15.544], [3.077, 2.262, 8.317], [6.088, 8.315, 7.137], [6.265, 6.781, 6.646], [9.687, 5.692, 9.996], [10.248, 4.155, 10.151], [3.602, 1.123, 5.66], [1.044, 0.403, 14.513], [8.343, 5.433, 6.346], [1.749, 6.509, 7.847], [7.951, 0.94, 10.065], [10.133, 9.196, 11.138], [5.746, 3.326, 8.568], [9.224, 0.919, 9.079], [5.015, 7.642, 9.867], [5.972, 8.356, 8.769], [3.092, 10.142, 5.157], [4.138, 3.494, 8.418], [1.433, 2.664, 20.154], [0.239, 7.888, 21.82], [0.288, 9.64, 23.774], [6.599, 4.464, 18.159], [1.654, 9.638, 22.3], [9.286, 7.058, 16.661], [4.352, 2.336, 19.312], [6.903, 2.631, 22.318], [10.331, 8.032, 19.822], [5.491, 0.886, 21.83], [2.283, 6.124, 18.214], [7.192, 7.02, 12.959], [9.494, 4.382, 23.41], [6.606, 7.894, 18.115], [8.346, 9.636, 23.84], [7.795, 6.154, 17.97], [6.799, 6.3, 16.06], [8.014, 4.381, 22.031], [1.078, 8.039, 18.214], [6.902, 6.132, 22.318], [3.089, 9.636, 23.834], [8.348, 6.135, 23.84], [1.653, 2.637, 22.297], [8.995, 5.014, 14.581], [2.638, 9.5, 18.368], [3.849, 7.559, 18.286], [9.133, 4.553, 17.706], [6.906, 9.633, 22.314], [1.528, 9.539, 20.191], [9.479, 9.754, 19.629], [5.532, 2.631, 23.79], [5.487, 4.381, 21.832], [1.652, 6.138, 22.3], [2.769, 7.888, 22.016], [1.475, 6.381, 16.315], [8.017, 7.883, 22.026], [9.493, 7.884, 23.41], [5.386, 4.229, 19.689], [6.782, 0.86, 17.956], [5.488, 7.877, 21.831], [8.347, 2.631, 23.843], [9.495, 0.885, 23.409], [5.533, 6.13, 23.79], [0.208, 0.849, 19.706], [0.237, 4.387, 21.818], [2.705, 2.704, 18.203], [6.726, 2.642, 20.165], [4.281, 9.843, 19.481], [0.29, 2.637, 23.775], [8.238, 6.923, 14.813], [1.772, 0.838, 18.344], [4.236, 4.385, 23.412], [5.532, 9.634, 23.781], [0.482, 8.33, 16.166], [9.927, 8.21, 14.402], [2.771, 0.886, 22.014], [3.717, 4.738, 18.646], [4.236, 7.884, 23.412], [6.221, 6.147, 20.116], [3.199, 2.067, 16.448], [6.732, 0.358, 15.885], [2.767, 4.39, 22.016], [0.289, 6.135, 23.776], [5.736, 0.835, 19.643], [0.242, 0.891, 21.818], [4.237, 0.884, 23.41], [5.545, 0.567, 14.36], [9.484, 2.304, 19.185], [8.02, 0.884, 22.023], [5.455, 8.072, 19.722], [3.09, 2.637, 23.826], [3.09, 6.138, 23.831], [8.945, 0.671, 14.693], [8.019, 10.226, 12.506], [2.365, 9.207, 16.333], [1.309, 4.257, 17.914], [10.407, 4.273, 19.621], [1.789, 8.417, 12.257], [8.515, 2.848, 14.067], [1.362, 6.145, 20.029], [0.005, 4.707, 16.14], [5.356, 7.909, 16.436], [5.799, 0.007, 11.402], [10.048, 9.942, 13.086], [7.322, 2.325, 15.82], [6.674, 9.588, 20.261], [9.103, 6.486, 19.52], [10.266, 10.24, 16.713], [3.431, 0.327, 15.198], [6.104, 9.287, 13.132], [4.912, 9.967, 16.612], [7.852, 2.754, 17.849]]}, "structure_after_r2SCAN": {"cell_angstrom": [10.5, 10.5, 29.0], "elements": "O Si Si O O Si Si O O Si O O O O O O Si Si O O O O O Si O O O O O Si O O Si Si Si O O O O O Si O Si O O Si O Si O O O O O O Si Si Si O Si O Si O O O O O Si Si Si O O O O O O O Hf O O Hf Hf O Hf O Hf O O Hf O O O Hf O O Hf O Hf O O Hf O O O O Hf O O O Hf Hf O O O Hf O Hf O Hf O O O Hf O Hf O Hf O O O Hf O O Hf O O Hf O Hf O O O Hf O O O O O O Tm O Tm O Tm Tm O Tm O O O O Tm Tm O Tm", "tags": "01110110100100100000110011110000010110001101001101000110001101001101100012212112121121211212222111121122221221122221211121122112121112212211212211111111111111111111", "positions_angstrom": [[3.617, 1.126, 7.29], [0.147, 2.688, 10.971], [5.815, 3.125, 11.671], [7.0, 2.169, 12.28], [2.63, 7.328, 5.464], [6.968, 5.949, 11.657], [3.032, 1.78, 11.319], [6.095, 4.151, 5.701], [6.278, 4.577, 12.264], [1.507, 3.139, 6.086], [9.418, 0.23, 5.918], [1.802, 8.345, 9.749], [2.141, 4.634, 5.847], [0.182, 6.115, 5.91], [6.081, 3.035, 10.095], [10.441, 2.784, 5.754], [6.279, 2.517, 5.891], [1.749, 6.162, 6.24], [7.219, 9.412, 6.769], [8.988, 1.961, 7.84], [4.002, 8.942, 13.517], [9.79, 2.28, 12.28], [2.459, 2.173, 5.19], [8.832, 9.543, 6.87], [10.209, 2.529, 15.716], [4.21, 8.524, 10.961], [1.708, 2.7, 11.505], [7.043, 8.824, 14.94], [9.32, 8.074, 6.474], [2.61, 7.685, 8.559], [4.846, 8.746, 6.23], [6.202, 2.205, 7.49], [6.778, 5.261, 6.691], [7.22, 0.726, 11.402], [9.443, 6.507, 6.846], [10.544, 1.447, 9.889], [4.286, 2.645, 11.953], [1.699, 2.822, 7.681], [9.465, 6.393, 8.477], [7.808, 2.2, 5.439], [0.762, 8.067, 10.945], [5.841, 6.567, 10.697], [3.26, 8.761, 6.007], [0.279, 6.526, 10.81], [5.09, 1.649, 5.174], [9.194, 1.832, 6.216], [3.105, 1.515, 9.736], [3.216, 9.154, 12.125], [9.324, 9.931, 8.369], [8.286, 5.65, 10.788], [3.969, 6.852, 8.873], [2.619, 8.9, 7.485], [6.53, 4.688, 8.191], [2.917, 0.295, 12.032], [10.362, 0.891, 15.478], [3.077, 2.262, 8.317], [6.088, 8.315, 7.137], [6.265, 6.781, 6.646], [9.702, 5.638, 9.975], [10.236, 4.085, 10.164], [3.602, 1.123, 5.66], [1.04, 0.481, 14.41], [8.343, 5.433, 6.346], [1.749, 6.509, 7.847], [7.996, 1.023, 10.041], [10.094, 9.101, 11.086], [5.746, 3.326, 8.568], [9.253, 0.916, 9.054], [5.022, 7.628, 9.849], [5.972, 8.356, 8.769], [3.092, 10.142, 5.157], [4.138, 3.494, 8.418], [1.621, 2.636, 19.884], [0.446, 7.855, 21.539], [0.495, 9.606, 23.494], [6.718, 4.412, 17.869], [1.861, 9.604, 22.019], [9.431, 7.023, 16.454], [4.548, 2.308, 19.003], [7.11, 2.598, 22.038], [10.505, 7.991, 19.57], [5.698, 0.852, 21.549], [2.432, 6.117, 17.959], [7.212, 7.026, 12.848], [9.701, 4.348, 23.13], [6.738, 7.917, 17.849], [8.553, 9.602, 23.559], [7.873, 6.132, 17.801], [6.919, 6.306, 15.875], [8.221, 4.347, 21.751], [1.241, 8.009, 17.967], [7.11, 6.098, 22.037], [3.296, 9.602, 23.553], [8.555, 6.102, 23.559], [1.86, 2.603, 22.016], [9.09, 5.042, 14.353], [2.822, 9.482, 18.112], [4.0, 7.54, 18.038], [9.249, 4.562, 17.508], [7.113, 9.6, 22.033], [1.735, 9.508, 19.919], [9.666, 9.719, 19.449], [5.74, 2.598, 23.51], [5.694, 4.347, 21.551], [1.859, 6.104, 22.019], [2.976, 7.855, 21.735], [1.609, 6.396, 16.06], [8.224, 7.85, 21.746], [9.7, 7.85, 23.129], [5.547, 4.173, 19.406], [6.984, 0.808, 17.693], [5.695, 7.843, 21.55], [8.554, 2.597, 23.563], [9.702, 0.851, 23.128], [5.74, 6.096, 23.51], [0.391, 0.814, 19.415], [0.444, 4.353, 21.538], [2.864, 2.72, 17.957], [6.921, 2.611, 19.878], [4.467, 9.821, 19.236], [0.497, 2.604, 23.495], [8.35, 6.972, 14.65], [1.983, 0.822, 18.081], [4.443, 4.352, 23.131], [5.739, 9.6, 23.5], [0.607, 8.337, 15.947], [9.986, 8.301, 14.231], [2.978, 0.852, 21.733], [3.862, 4.724, 18.418], [4.443, 7.851, 23.131], [6.468, 6.115, 19.785], [3.308, 2.143, 16.18], [6.799, 0.373, 15.631], [2.974, 4.356, 21.735], [0.496, 6.102, 23.496], [5.925, 0.799, 19.362], [0.449, 0.858, 21.537], [4.444, 0.85, 23.13], [5.563, 0.524, 14.134], [9.677, 2.273, 18.916], [8.226, 0.85, 21.743], [5.625, 8.068, 19.454], [3.297, 2.603, 23.546], [3.297, 6.105, 23.55], [8.927, 0.631, 14.668], [7.995, 10.24, 12.416], [2.473, 9.197, 16.088], [1.443, 4.268, 17.654], [10.55, 4.26, 19.364], [1.782, 8.384, 12.231], [8.525, 2.899, 13.951], [1.55, 6.125, 19.78], [0.106, 4.772, 15.929], [5.434, 7.916, 16.177], [5.801, 0.048, 11.254], [10.058, 10.103, 12.931], [7.264, 2.371, 15.569], [6.862, 9.559, 19.99], [9.281, 6.447, 19.297], [10.39, 10.238, 16.64], [3.497, 0.35, 14.984], [6.113, 9.21, 12.923], [4.967, 9.984, 16.424], [8.03, 2.727, 17.57]]}, "notes_on_the_results": {"known_limit": "Where our DFT code holds a lanthanide's 4f shell in the core, it uses pslibrary's PAW files with an added f projector. That projector was set by agreement with VASP, so a repeat in VASP isn't wholly independent. "}, "run_times": ["melt and quench of 2 cells with the learned potential PET-MAD, 64 runs (164 atoms): 2,026 to 4,630 s each on 4 vCPUs (AMD EPYC, Intel Xeon).", "r²SCAN relaxation in our DFT code, 127 runs (164 atoms): 117 to 1,345 s each on 16 vCPUs (AMD EPYC, Intel Xeon).", "HSE06 single point in our DFT code, 4 runs (164 atoms): 503 to 930 s each on 16 vCPUs (AMD EPYC, Intel Xeon)."]}